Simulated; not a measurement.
{"formula": "CaCuN", "space_group": "P4_2/mmc", "property": "point defect", "of": {"defect": "Ca on Cu's site"}, "method": {"name": "r²SCAN supercell at one k-point, searched from several starting structures in PBEsol, relaxed in VASP, given its energies by single points in our DFT code, corrected for its size, and set against HSE06's band edges", "program": "VASP 6.6.1 for the supercells' structures, with our DFT code for their energies, our DFT code for the band edges and the permittivity, and pydefect 0.10.1 for the correction", "known_error": "This sort of defect wasn't checked systematically, but donors' levels deeper than 0.1 eV were 0.4 eV from measured ones on average, and anion vacancies' 0.6 eV; formation energies were 0.5 eV off for Schottky and Frenkel pairs, nearly all in halides, and a like calculation of neutral oxygen vacancies was 0.8 eV off. All those tests but the oxygen vacancies' had VASP's energies for the supercells, and not our DFT code's. The cells weren't relaxed again in our DFT code, which would usually change the energies only slightly."}, "notes": ["Only the nearest neighbours are listed, so longer bonds may be left out."], "caution": "Some of these results are doubtful; see the notes after them.", "structure": {"cell": {"a": 3.667, "c": 6.755}, "sites": [["Ca", "2e", 0, 0, 0.25], ["Cu", "2b", 0.5, 0.5, 0], ["N", "2c", 0, 0.5, 0]], "relaxed_in": "r²SCAN", "starting_structure": "a calculated one from the Alexandria database"}, "values": {"host_band_gap_eV": 1.38, "stable_charges": [1, 0], "further_charges_may_be_stable": true, "transition_levels": [{"charges": "+1/0", "above_valence_band_eV": 1.37, "below_conduction_band_eV": 0.01, "kind": "shallow donor"}], "formation_energy_with_fermi_level_at_valence_band_top_eV": {"+1": 0.54, "0": 1.91}, "formation_energy_with_fermi_level_in_mid_gap_eV": 1.23, "growth_for_these_energies": {"favours_the_defect": "most", "chemical_potentials_from_elements_at_0_K_eV": {"Ca": -0.88, "Cu": 0.0}, "in_equilibrium_with": ["elemental Cu", "solid Ca₅Cu₂N₄ from the Materials Project"]}, "opposite_growth": {"chemical_potentials_from_elements_at_0_K_eV": {"Ca": -0.94, "Cu": 0.0}, "in_equilibrium_with": ["elemental Cu", "N₂ gas at 1000 K and 1 bar"], "adds_to_formation_energy_eV": 0.06}}, "ground_state": {"method": "r²SCAN", "program": "our DFT code", "energy_above_hull_meV_per_atom": 0, "magnetic_order": "none"}, "notes_on_the_results": {"notes": ["Charges from +1 to −1 were calculated, in a supercell of 48 atoms whose images lie 10.0 Å apart. There, at one mean-value k-point, away from Γ, VASP relaxed eleven defect structures with PBEsol, and then, with r²SCAN, the best at each charge that the defect held. A relaxation stops, often at its first step in the second functional, once it is predicted to gain under 4 meV more in the first or 8 meV in the second, and that gain is counted. One that runs out of steps may have up to 50 meV left. The size correction (after Kumagai and Oba) uses a static permittivity of 12.2 to 17.6 by axis, from our DFT code's perturbation theory with r²SCAN. That functional gives this crystal a direct gap of only 0.51 eV, so the permittivity is a rough one, from a coarse k-mesh that avoids the points of high symmetry.", "Aligned by the mean electrostatic potential, HSE06's valence-band top lies 0.73 eV below r²SCAN's, and its conduction-band bottom 0.15 eV above r²SCAN's, whose gap is 0.50 eV with the supercell's settings. Unless it is said below, a deep level stays put while those edges move, so its depth changes by that edge's shift.", "The formation energies and levels are from single points in our DFT code with r²SCAN, at the same k-point, on the structures that VASP relaxed: the perfect cell's and the defect's at charges of +1, 0 and −1. The elements' energies are our DFT code's too, as the chemical potentials are. The structures, the spins, the orbitals that decide which states count and the band masses are VASP's. So are r²SCAN's own gap and band edges above.", "The level (+1/0) is shallow: no deeper state of its electron was found by a search that began in PBEsol, and a hydrogen-like model with a calculated band mass of 0.25 free-electron masses binds it by roughly 0.014 eV.", "At a charge of +1, it has 2 N at 2.13 Å, where Cu had 2 N at 1.83 Å, and lies 0.9 Å off the site.", "At a charge of −1 the extra electrons spread widely from each of the search's usual starting structures that settled in PBEsol, whose conduction band lies too low. So three distorted starting structures were relaxed again at a k-point where that band lies 0.10 eV higher. None gave a settled structure with those electrons localised in the gap. A DX centre isn't ruled out.", "With the Fermi level at the valence-band top, the formation energy is 4.70 eV at a charge of −1. By these runs that charge is never stable, and in a larger cell the defect may not keep it.", "N₂ is taken as no richer than at 1000 K and 1 bar, and all else is at 0 K. The supercell's shape and volume were held, and the strain around this Ca reaches its images, so the formation energies may be too high or too low.", "The remaining notes are on the crystal's structure and ground state.", "In r²SCAN, a gap as narrow as this crystal's is often half the real one, or less."]}, "run_times": {"this_property": ["Our DFT code, r²SCAN single point (6 atoms, 100 k-points): 5 s on 4 vCPUs (Intel Xeon).", "Our DFT code, HSE06 single point with band energies (6 atoms, 216 k-points, bands at 2 k-points): 54 s on 16 vCPUs (Intel Xeon).", "Our DFT code, r²SCAN single point with band energies (6 atoms, 216 k-points, bands at 4 k-points): 5 s on 4 vCPUs (Intel Xeon).", "Our DFT code, r²SCAN DFPT permittivity and Born charges with their ground state (6 atoms, 108 k-points): 2.1 min on 4 vCPUs (Intel Xeon).", "Our DFT code, r²SCAN DFPT Γ-point phonons with their ground state (6 atoms, 108 k-points): 4.4 min on 4 vCPUs (Intel Xeon).", "pydefect, finite-size charge corrections, 9 runs: 1 to 3 s each on 4 vCPUs (AMD EPYC), summing to 19 s.", "Our DFT code, r²SCAN single point, 4 runs (48 atoms, 1 k-point): from 18 s to 58 s (spin-polarised) on 4 vCPUs (Intel Xeon), summing to 1.9 min.", "Its runs, timed or not, include those on the perfect crystal, and any on an element, but not those behind its hull of competing phases."]}}